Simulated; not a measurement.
{"material": "amorphous SiO₂/largely crystalline HfO₂ with an oxide layer of 75% Pr and 25% Sr", "family": "dipole layers between amorphous silica and largely crystalline hafnia", "design": {"dopant": "Sr", "codopant": "Pr", "share": 75}, "added_cations_1e14_per_cm2": {"Pr": 5.44, "Sr": 1.81}, "method": "Learned potentials made this structure. NEP89 quenched the two films, and PET-MAD relaxed them, and then, with every mass set to 25 u, melted the middle of the stack at 5000 K, held it at 3200 K for 4.5 ps, cooled it to 1400 K in 9 ps and then to 100 K, and relaxed it. r²SCAN in our DFT code at 500 eV (PAW, Γ point, dipole correction) then relaxed it for up to 12 steps, towards 0.12 eV/Å. Atoms tagged 0 stayed where the potentials put them, and those tagged 2 moved as one body. The undoped stacks' and crystalline oxides' values were calculated beforehand in our DFT code, with the same PAW files. A threshold shift is the vacuum step of a blank, which is the same stack with a layer of HfO₂, less this stack's. The learned potential is poor for open 4f shells, so it melted La in place of Pr, and only the DFT relaxation tells the two apart. There Pr is trivalent, with its 4f electrons held in the core, so their levels are left out of the gap.", "check_against_measurements": "This method missed its check: for six elements, differences between mean shifts were 0.32 V off, where 0.25 was allowed and predicting no change gives 0.44. That supports a large change's direction, and not its size. The other quantities are unchecked. No measured shift was compared for Pr. Measured with Sr alone, in other stacks: the most negative of five caps of unknown dose (Kirsch et al., Applied Physics Letters, 2008), whose shifts were 0.25 to 0.6 V in size (Sivasubramani et al., VLSI Symposium 2007).", "limits": "There is no silicon channel, gate metal or fixed charge, and the layer was put at the interface by hand. The potentials have no explicit long-range electrostatics. PET-MAD's energies favour large dipoles more than r²SCAN's do, so it probably exaggerates differences between layers. The slab's free faces can set its gap. The melt's height is fixed by an assumed volume for each oxide, which the added thickness mostly repeats.", "note": "This is one small glass. Its step scatters from glass to glass by 0.6 to 1.2 V, depending on the layer, so only the mean of many is a prediction. A state's shares are as our DFT code divides it among the atoms, and another division would give other shares.", "caution": "Some of these results are doubtful; see the notes after them.", "zero_of_the_shifts": "The blank only adds HfO₂ to HfO₂, which should shift nothing, yet its vacuum step lies 0.26 ± 0.05 V from that of the stack with no layer, for an unknown cause. So the zero of these shifts is unsure by about that much, and those from the blank were mostly more negative than the measured ones.", "threshold_shift_of_all_cells_V": {"mean": -0.801, "standard_error": 0.067, "cells": 128, "mean_from_the_stack_with_no_layer": -0.536}, "r2SCAN": {"vacuum_step_hafnia_less_silica_eV": 0.624, "slab_gap_eV": 3.26, "highest_filled_state_shares": {"Si": 0.0, "O": 0.93, "Hf": 0.01, "Pr": 0.04, "Sr": 0.02}, "lowest_empty_state_shares": {"Si": 0.28, "O": 0.68, "Hf": 0.0, "Pr": 0.01, "Sr": 0.02}, "threshold_shift_V": -2.029, "largest_force_left_eV_per_angstrom": 0.159, "dopants": {"Pr": {"effective_coordination_number": 5.24, "oxygen_bond_angstrom": 2.385, "share_of_its_oxygens_on_Si": 0.3, "share_of_its_oxygens_on_Hf": 0.61}, "Sr": {"effective_coordination_number": 4.92, "oxygen_bond_angstrom": 2.456, "share_of_its_oxygens_on_Si": 0.8, "share_of_its_oxygens_on_Hf": 0.0}}, "Si_O_Si_bridges": 44, "oxygens_on_one_Si": 8, "O_O_bonds": 0}, "structure_from_the_learned_potentials": {"cell_angstrom": [10.5, 10.5, 29.0], "elements": "Si O Si O O Si Si O Si O O O O Si O Si O O O O Si O Si O O Si Si Si O O O O Si O O Si O O O Si O O O Si O Si O O O O O O O Si Si O O O O O O O Si Si Si O Si O O Si O O O Hf O O O Hf Hf O Hf O O O O O O O O O O Hf O O O Hf O O O Hf O O O O O Hf O O O Hf O Hf O Hf Hf O Hf O O O O O Hf Hf O Hf Hf O O O Hf O Hf Hf O O Hf O O O Hf O Hf Hf Pr O O O Pr Pr O O Sr O Pr Pr Sr O O Pr O O O", "tags": "0000110001101111111110100001111010101101010011010100110011100000000011001221112122121221222111111121221122212212212212111222111122122112212221111111111111111111111", "positions_angstrom": [[4.75, 7.036, 8.501], [2.42, 5.132, 5.755], [0.911, 1.338, 6.02], [9.968, 1.146, 5.251], [8.271, 0.563, 11.987], [7.356, 5.683, 9.207], [4.015, 5.354, 6.132], [6.361, 6.863, 8.711], [9.177, 10.267, 5.684], [0.04, 8.148, 9.975], [5.764, 0.295, 12.018], [8.077, 5.046, 7.853], [1.895, 7.012, 11.55], [4.198, 0.305, 12.454], [6.447, 4.857, 10.33], [0.54, 7.996, 11.558], [2.666, 4.721, 10.378], [9.305, 4.852, 12.198], [4.506, 0.288, 9.109], [2.198, 9.057, 9.071], [1.527, 4.737, 9.228], [4.184, 5.686, 7.741], [3.716, 9.404, 9.692], [8.884, 2.545, 7.965], [4.571, 6.675, 5.344], [6.017, 2.934, 6.107], [1.333, 4.062, 6.348], [7.038, 0.234, 13.059], [9.726, 7.352, 12.268], [6.085, 4.411, 13.143], [3.499, 9.791, 11.273], [9.097, 10.41, 7.324], [9.934, 3.669, 11.245], [2.568, 8.235, 5.363], [3.277, 1.621, 12.289], [8.727, 3.839, 6.992], [3.994, 5.454, 16.982], [6.977, 1.214, 9.64], [7.56, 3.459, 5.903], [8.668, 6.293, 11.7], [10.188, 4.301, 6.355], [8.542, 2.915, 10.85], [1.618, 2.688, 5.514], [0.97, 7.788, 8.716], [1.415, 6.269, 8.731], [8.254, 1.356, 10.608], [4.386, 8.223, 7.44], [2.524, 5.066, 13.101], [6.209, 0.022, 7.359], [9.602, 0.798, 9.772], [0.701, 8.116, 7.182], [10.209, 9.089, 5.163], [0.125, 4.25, 9.877], [2.9, 5.687, 11.694], [6.171, 10.5, 5.729], [0.667, 1.459, 7.619], [8.599, 6.272, 10.072], [4.498, 6.052, 11.741], [4.319, 7.871, 9.816], [5.818, 1.536, 5.268], [7.659, 10.104, 5.154], [1.819, 3.884, 7.87], [4.148, 8.184, 5.818], [5.887, 1.155, 8.469], [1.2, 8.951, 5.877], [4.926, 4.071, 5.715], [9.696, 1.158, 8.21], [5.078, 9.391, 5.228], [0.456, 2.686, 11.953], [5.994, 5.373, 11.873], [1.77, 10.483, 5.889], [5.759, 2.565, 7.678], [9.405, 4.152, 19.856], [4.269, 2.47, 23.422], [0.268, 9.474, 21.834], [7.608, 4.407, 16.294], [4.027, 2.335, 18.055], [5.28, 9.497, 19.659], [6.935, 7.72, 22.319], [1.486, 9.752, 18.145], [4.271, 5.968, 23.421], [3.126, 0.72, 23.844], [9.338, 8.995, 18.355], [5.568, 7.718, 23.792], [1.514, 5.647, 18.118], [0.271, 5.972, 21.834], [5.519, 9.472, 21.836], [8.275, 0.403, 16.486], [0.316, 4.22, 23.789], [8.045, 2.47, 22.03], [8.047, 5.97, 22.029], [2.86, 4.116, 17.854], [6.76, 7.75, 20.15], [1.222, 8.108, 15.669], [6.504, 5.955, 18.16], [7.935, 4.288, 18.35], [6.683, 4.243, 20.149], [1.48, 0.737, 20.237], [8.375, 4.22, 23.842], [0.271, 5.782, 19.666], [5.516, 2.471, 21.835], [3.127, 7.721, 23.843], [1.416, 2.333, 18.228], [1.032, 7.688, 20.106], [0.266, 2.469, 21.831], [9.52, 2.469, 23.418], [3.124, 4.221, 23.846], [2.074, 3.389, 16.069], [5.566, 4.219, 23.791], [9.523, 9.469, 23.422], [4.229, 7.672, 19.493], [9.52, 5.969, 23.419], [0.319, 0.721, 23.791], [0.29, 2.362, 16.399], [1.684, 4.22, 22.318], [2.797, 9.471, 22.032], [2.83, 0.752, 18.595], [5.519, 5.97, 21.834], [6.671, 0.739, 20.168], [9.113, 6.177, 18.493], [1.429, 4.133, 20.227], [8.377, 0.722, 23.846], [4.271, 9.47, 23.42], [6.934, 0.72, 22.32], [10.183, 3.22, 14.738], [0.254, 9.558, 19.667], [7.791, 7.717, 18.273], [9.341, 2.617, 17.873], [2.794, 2.471, 22.033], [2.798, 5.969, 22.032], [5.332, 2.507, 19.683], [5.567, 0.722, 23.793], [1.683, 0.719, 22.317], [5.277, 5.991, 19.761], [0.667, 0.68, 15.586], [8.046, 9.47, 22.038], [1.686, 7.72, 22.317], [4.156, 4.343, 19.584], [8.377, 7.717, 23.845], [0.318, 7.721, 23.79], [6.933, 4.22, 22.317], [9.475, 0.757, 19.744], [7.973, 0.807, 18.383], [0.08, 2.515, 19.749], [7.954, 3.347, 14.31], [6.812, 1.42, 14.135], [4.133, 9.858, 17.88], [4.51, 7.899, 15.659], [2.712, 7.741, 17.382], [2.021, 2.995, 13.783], [0.906, 9.312, 12.342], [7.345, 9.418, 13.907], [2.761, 8.228, 13.873], [6.699, 9.592, 18.216], [9.798, 9.318, 15.604], [5.861, 6.04, 15.773], [1.395, 0.676, 10.945], [7.443, 7.812, 16.322], [7.159, 6.52, 12.229], [5.899, 9.803, 15.808], [4.101, 10.189, 13.929], [4.164, 0.724, 20.087], [6.794, 2.488, 18.265]]}, "structure_after_r2SCAN": {"cell_angstrom": [10.5, 10.5, 29.0], "elements": "Si O Si O O Si Si O Si O O O O Si O Si O O O O Si O Si O O Si Si Si O O O O Si O O Si O O O Si O O O Si O Si O O O O O O O Si Si O O O O O O O Si Si Si O Si O O Si O O O Hf O O O Hf Hf O Hf O O O O O O O O O O Hf O O O Hf O O O Hf O O O O O Hf O O O Hf O Hf O Hf Hf O Hf O O O O O Hf Hf O Hf Hf O O O Hf O Hf Hf O O Hf O O O Hf O Hf Hf Pr O O O Pr Pr O O Sr O Pr Pr Sr O O Pr O O O", "tags": "0000110001101111111110100001111010101101010011010100110011100000000011001221112122121221222111111121221122212212212212111222111122122112212221111111111111111111111", "positions_angstrom": [[4.75, 7.036, 8.501], [2.42, 5.132, 5.755], [0.911, 1.338, 6.02], [9.968, 1.146, 5.251], [8.192, 0.122, 11.799], [7.35, 5.673, 9.191], [4.015, 5.354, 6.132], [6.361, 6.863, 8.711], [9.177, 10.267, 5.684], [0.011, 8.157, 9.949], [5.67, 0.225, 12.166], [8.077, 5.046, 7.853], [1.807, 6.904, 11.468], [4.114, 0.085, 12.601], [6.48, 4.781, 10.284], [0.486, 7.93, 11.52], [2.522, 4.601, 10.404], [9.261, 4.8, 12.123], [4.497, 0.298, 9.091], [2.196, 9.027, 9.048], [1.423, 4.704, 9.223], [4.184, 5.686, 7.741], [3.703, 9.417, 9.685], [8.884, 2.545, 7.965], [4.571, 6.675, 5.344], [6.017, 2.934, 6.107], [1.333, 4.062, 6.348], [7.062, -0.006, 13.037], [9.671, 7.3, 12.25], [5.936, 4.345, 13.081], [3.448, 9.808, 11.241], [9.097, 10.41, 7.324], [9.9, 3.592, 11.208], [2.568, 8.235, 5.363], [3.154, 1.389, 12.666], [8.727, 3.839, 6.992], [3.689, 4.887, 17.453], [6.992, 1.195, 9.613], [7.56, 3.459, 5.903], [8.617, 6.252, 11.66], [10.188, 4.301, 6.355], [8.536, 2.697, 11.056], [1.618, 2.688, 5.514], [0.97, 7.788, 8.716], [1.355, 6.244, 8.73], [8.244, 1.17, 10.622], [4.386, 8.223, 7.44], [2.606, 5.124, 13.145], [6.209, 0.022, 7.359], [9.626, 0.772, 9.761], [0.701, 8.116, 7.182], [10.209, 9.089, 5.163], [-0.016, 4.185, 9.786], [2.86, 5.623, 11.655], [6.171, 10.5, 5.729], [0.667, 1.459, 7.619], [8.583, 6.291, 10.04], [4.458, 5.956, 11.523], [4.329, 7.895, 9.802], [5.818, 1.536, 5.268], [7.659, 10.104, 5.154], [1.819, 3.884, 7.87], [4.148, 8.184, 5.818], [5.887, 1.155, 8.469], [1.2, 8.951, 5.877], [4.926, 4.071, 5.715], [9.696, 1.158, 8.21], [5.078, 9.391, 5.228], [0.547, 2.74, 11.876], [5.937, 5.302, 11.807], [1.77, 10.483, 5.889], [5.759, 2.565, 7.678], [9.033, 3.427, 19.713], [3.872, 1.758, 23.233], [-0.128, 8.762, 21.645], [7.322, 3.853, 16.158], [3.633, 1.684, 17.965], [4.873, 8.765, 19.514], [6.538, 7.008, 22.13], [1.112, 9.065, 17.975], [3.875, 5.257, 23.232], [2.729, 0.009, 23.655], [8.986, 8.259, 18.122], [5.171, 7.007, 23.602], [1.034, 4.976, 17.909], [-0.126, 5.26, 21.644], [5.123, 8.761, 21.646], [7.711, -0.364, 16.374], [-0.08, 3.508, 23.599], [7.648, 1.758, 21.841], [7.651, 5.259, 21.839], [2.404, 3.438, 18.07], [6.363, 7.028, 19.961], [0.836, 7.488, 15.551], [6.181, 5.254, 18.024], [7.579, 3.599, 18.218], [6.294, 3.548, 19.956], [1.081, 0.04, 20.046], [7.979, 3.509, 23.652], [-0.149, 5.1, 19.49], [5.12, 1.76, 21.646], [2.731, 7.009, 23.654], [1.049, 1.63, 18.061], [0.641, 6.987, 19.9], [-0.131, 1.757, 21.642], [9.124, 1.757, 23.229], [2.728, 3.509, 23.657], [1.898, 2.859, 16.073], [5.17, 3.508, 23.602], [9.127, 8.758, 23.233], [3.805, 7.007, 19.411], [9.124, 5.257, 23.23], [-0.078, 0.01, 23.602], [0.023, 1.873, 16.241], [1.287, 3.509, 22.129], [2.401, 8.76, 21.842], [2.478, 0.047, 18.426], [5.123, 5.258, 21.645], [6.28, 0.046, 19.984], [8.719, 5.49, 18.37], [1.092, 3.428, 19.957], [7.981, 0.01, 23.657], [3.874, 8.759, 23.231], [6.537, 0.009, 22.131], [10.146, 2.952, 14.609], [-0.132, 8.855, 19.471], [7.394, 7.017, 18.114], [8.997, 1.954, 17.657], [2.398, 1.76, 21.844], [2.402, 5.258, 21.842], [4.961, 1.797, 19.547], [5.171, 0.01, 23.604], [1.287, 0.008, 22.127], [4.818, 5.261, 19.522], [0.175, 0.165, 15.463], [7.649, 8.759, 21.849], [1.289, 7.009, 22.128], [3.75, 3.547, 19.69], [7.98, 7.006, 23.656], [-0.078, 7.01, 23.601], [6.537, 3.509, 22.128], [9.082, 0.043, 19.53], [7.538, 0.132, 18.23], [-0.32, 1.776, 19.565], [7.944, 3.322, 14.098], [7.197, 1.284, 13.961], [3.771, 9.169, 17.692], [4.059, 7.156, 15.603], [2.285, 7.04, 17.321], [1.912, 3.047, 13.825], [0.883, 9.197, 12.352], [7.239, 9.12, 13.823], [2.454, 7.865, 13.942], [6.318, 8.857, 18.094], [9.416, 8.762, 15.508], [5.36, 5.291, 15.817], [1.346, 0.604, 11.11], [6.966, 7.055, 16.142], [7.104, 6.431, 12.181], [5.612, 9.01, 15.718], [4.041, 9.695, 13.926], [3.763, -0.009, 19.937], [6.41, 1.822, 18.09]]}, "notes_on_the_results": {"known_limit": "Where our DFT code holds a lanthanide's 4f shell in the core, it uses pslibrary's PAW files with an added f projector. That projector was set by agreement with VASP, so a repeat in VASP isn't wholly independent. "}, "run_times": ["melt and quench of 2 cells with the learned potential PET-MAD, 64 runs (163 atoms): 2,326 to 5,967 s each on 4 vCPUs (AMD EPYC, Intel Xeon).", "r²SCAN relaxation in our DFT code, 128 runs (163 atoms): 181 to 1,067 s each on 16 vCPUs (AMD EPYC, Intel Xeon).", "HSE06 single point in our DFT code, 4 runs (163 atoms): 485 to 1,467 s each on 16 vCPUs (AMD EPYC, Intel Xeon)."]}